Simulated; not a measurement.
{"formula": "FeScF5", "space_group": "P2_1/c", "property": "magnetic ordering temperature, exchange couplings and magnons", "method": {"name": "r²SCAN+U (U = 2.5 eV on Fe) fit to collinear orders' energies, with a classical Monte Carlo", "program": "The DFT code and UppASD 6.0.2", "known_error": "On oxides and fluorides with a U it was mostly too low, and came within a quarter of the measured ordering temperature for 7 of 9 in our first test but only 1 of 11 in a second, where it gave 0.1 to 2 times the measured one, and it was far too high for a ferromagnetic iodide."}, "notes": ["These values belong to the calculated collinear order, which may well not be the real one, and another order would have others.", "The couplings are from the energies of collinear orders, with the relaxed crystal held. 20 runs were made, in cells of up to 56 atoms. The k-meshes have 12 to 24 points.", "The model leaves out anisotropy, which can hold a collinear order against a small gain.", "The Curie–Weiss temperature is much rougher than an ordering temperature, and can have the wrong sign where couplings compete.", "A coupling's neighbours are the number of such pairs that an atom of its first site has, on average.", "With the same couplings, quantum spins S would have mean-field and Curie–Weiss temperatures (S + 1)/S times as large as these classical ones.", "With a U the couplings and magnons may still be too strong. Classical spins order too low, which can hide that in the temperature.", "The remaining notes are on the crystal's structure and ground state.", "In our tests on five chlorides and bromides, the gap in r²SCAN with a U was up to 1.5 eV too narrow. We have tested no fluoride, whose gap may be several eV too narrow.", "r²SCAN+U can choose the wrong magnetic order, or give one to a crystal that really has none."], "caution": "Some of these results are doubtful; see the notes after them.", "values": {"neel_temperature_K": null, "mean_field_temperature_K": null, "curie_weiss_temperature_K": 1.1, "model_keeps_the_order": false, "magnon_bandwidth_meV": null, "mean_spins_with_what_they_induce_μB": {"Fe": 4.0}, "chief_couplings": [{"pair": "Fe–Fe", "distance_Å": 3.38, "neighbours": 1, "spins": "parallel", "J_meV": 0.61}, {"pair": "Fe–Fe", "distance_Å": 4.47, "neighbours": 1, "spins": "parallel", "J_meV": -0.15}, {"pair": "Fe–Fe", "distance_Å": 5.04, "neighbours": 2, "spins": "opposed", "J_meV": -0.01}, {"pair": "Fe–Fe", "distance_Å": 5.32, "neighbours": 1, "spins": "parallel", "J_meV": 0.0}, {"pair": "Fe–Fe", "distance_Å": 5.38, "neighbours": 2, "spins": "parallel", "J_meV": 0.01}, {"pair": "Fe–Fe", "distance_Å": 6.33, "neighbours": 2, "spins": "opposed", "J_meV": 0.0}, {"pair": "Fe–Fe", "distance_Å": 6.39, "neighbours": 2, "spins": "opposed", "J_meV": 0.0}, {"pair": "Fe–Fe", "distance_Å": 7.3, "neighbours": 2, "spins": "opposed", "J_meV": -0.05}, {"pair": "Fe–Fe", "distance_Å": 7.48, "neighbours": 2, "spins": "opposed", "J_meV": -0.03}]}, "structure": {"cell": {"a": 5.384, "b": 10.018, "c": 7.849, "beta": 108.1}, "sites": [["Fe", "4e", 0.0072, 0.0018, 0.2865], ["Sc", "4e", 0.4154, 0.2411, 0.1258], ["F", "4e", 0.1313, 0.1098, 0.1065], ["F", "4e", 0.153, 0.1069, 0.5296], ["F", "4e", 0.2843, 0.6303, 0.8361], ["F", "4e", 0.3268, 0.5951, 0.2847], ["F", "4e", 0.3841, 0.2059, 0.8675]], "relaxed_in": "r²SCAN+U (U = 2.5 eV on Fe)", "starting_structure": "a calculated one from the Alexandria database"}, "ground_state": {"method": "r²SCAN+U", "program": "dft", "energy_above_hull_meV_per_atom": 54, "magnetic_order": "antiferromagnetic", "kind_of_order_is_decided_in_this_method": false}, "notes_on_the_results": {"notes": ["They are fitted to E = −Σ J e·e over pairs of unit vectors, so a positive J favours parallel spins. There are 10 couplings, out to 7.5 Å, which take in those of longer bonds. Of the couplings, 1 is too small to tell from none, and taken as none. The fit has no separate term for 2 bonds within that reach, the shortest at 7.24 Å, so their couplings are either missing or taken in by others. The fit misses the energies by 0.00 meV per spin, where those energies span 0.78 meV per spin. One of the orders lies 0.05 meV per spin below the calculated order.", "All of one atom's couplings add up to: Fe +0.67 meV. In such a sum each counts as positive where it favours this order. In the model, parallel spins lie 0.19 meV per spin above this order, with the structure held.", "Cooled in UppASD, the model ends in a spiral or canted state, 0.13 meV per spin below this order. That gain is 28.3% of the cooled state's energy. In that state the Fe–Fe pairs at 4.47 Å that are parallel in this order have a mean cosine of −1.00, and the Fe–Fe pairs at 5.04 Å that are opposed in this order have a mean cosine of −0.05.", "In a classical Monte Carlo (UppASD) the cooled state orders at 1.5 K, against 3.6 K in mean field. Since that state isn't the collinear order that was calculated, neither of its temperatures is given as a value.", "The remaining notes are on the crystal's structure and ground state.", "The magnetic order is undecided, since the lowest states are too close to rank with confidence."]}, "run_times": {"this_property": ["r²SCAN+U single point, 20 runs (spin-polarised): from 12 s (28 atoms, 24 k-points) to 59 s (56 atoms, 12 k-points) on 16 vCPUs (Intel Xeon), summing to 12 min.", "UppASD, classical Heisenberg Monte Carlo temperature scan with the model's ground state (4 spins and 30 couplings per cell, supercells of some thousands of spins): 34 s on 16 vCPUs (AMD EPYC).", "Together these used 3.3 vCPU-hours."]}}